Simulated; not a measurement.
{"formula": "Ho4B6O15", "space_group": "C2/c", "property": "band gap", "method": {"name": "HSE06, without phonons or spin–orbit coupling", "program": "our DFT code"}, "notes": ["Real 4f levels can lie within the gap, and absorb light below it.", "Coordinates of k are in the reciprocal axes of the conventional cell.", "The remaining notes are on the crystal's structure and ground state.", "The measured crystal that matches it was made under high pressure, and may be only metastable at normal pressure.", "Ho is calculated as trivalent, with its 4f electrons held in the core, so their moment and levels are left out. Its PAW file is pslibrary's, regenerated with an added f projector that was set by agreement with VASP."], "values": {"band_gap_eV": 7.31, "gap_type": "indirect", "valence_top_at": "zone-boundary point k = (1, 0, 0)", "conduction_bottom_at": "Γ", "least_direct_gap_eV": 7.44, "least_direct_gap_at": "Γ"}, "structure": {"cell": {"a": 11.618, "b": 4.353, "c": 18.677, "beta": 96.58}, "sites": [["Ho", "8f", 0.1343, 0.2024, 0.0995], ["Ho", "8f", 0.1368, 0.2124, 0.3038], ["B", "8f", 0.0682, 0.2706, 0.6945], ["B", "8f", 0.0962, 0.2949, 0.9128], ["B", "8f", 0.169, 0.19, 0.4747], ["O", "4e", 0, 0.8693, 0.25], ["O", "8f", 0.0148, 0.1751, 0.621], ["O", "8f", 0.0653, 0.4025, 0.1971], ["O", "8f", 0.084, 0.3717, 0.43], ["O", "8f", 0.1279, 0.1222, 0.9795], ["O", "8f", 0.1819, 0.1308, 0.7039], ["O", "8f", 0.1794, 0.261, 0.861], ["O", "8f", 0.2096, 0.2968, 0.5499]], "relaxed_in": "r²SCAN", "starting_structure": "a measured one from the Crystallography Open Database"}, "ground_state": {"method": "r²SCAN", "program": "our DFT code", "energy_above_hull_meV_per_atom": 32, "band_gap_eV": 6.14, "magnetic_order_without_4f_moments": "none"}, "notes_on_the_results": {"on_the_method": {"known_error": "In our tests on 19 crystals other than halides to which it gave over 6 eV, HSE06 missed the measured gap, mostly an edge of absorption, by 0.65 eV on average, and was usually too narrow."}}, "run_times": {"this_property": ["Our DFT code, HSE06 single point with band energies (50 atoms, 15 k-points, bands at 6 k-points): 5.4 min on 16 vCPUs (AMD EPYC)."]}}